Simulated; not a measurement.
{"series": "Crystals in P-62m with 3 In, 3 Y and 1+2 X in the primitive cell: Hall coefficients", "what_changes": "the element X, and at times its site or the structure's type", "about": "These values are gathered from the members' own records, and the series may have further members that aren't given here. A pair of members is compared in the methods that have both. The methods disagree on it if two put it in opposite orders, each by more than any stated margin, and it's otherwise too close to tell if one is within that margin. Signs are counted likewise. A percentage is null where the mean size is within the margin. Agreement between methods doesn't show that they're right.", "quantities": [{"quantity": "the mean weak-field Hall coefficient at 295 K, for equal mean free paths, in 1e-10 m³/C", "methods_and_checks": ["Plane-wave PAW DFT, on perfect crystals at zero pressure, some of which may really be disordered, or stable only at another pressure or temperature. The main method is r²SCAN. Every method takes the main one's 0 K lattice. The transport is semiclassical, and the scattering isn't calculated: all states are assumed to have equal paths. The mean is a third of the Hall tensor's trace, and is negative for electrons. Our Hall coefficients missed their lab check, which was fixed beforehand for equal paths. In 15 nonmagnetic compounds at room temperature, two of them silicides and none an aluminide, the main method's differed from the measured ones by a median 59%, with one sign wrong, and 5 of 14 elements' signs were wrong too. For equal times the compounds' differed by 57%, with no sign wrong. With the phonons' own scattering they differed by 39%, with no sign wrong, in the 14 that gave a value. Most of the measurements are of films or were read off figures, and three doubtful ones were left out. Other studies of three of our worst misses, which we looked for only afterwards, differ from those used by up to tenfold and lie nearer to ours, so these figures may overstate our errors up to twofold."], "members": [{"member": "YNiIn (P-62m)", "note": "In HSE06 the program warned of a possible lower state, with a gap or unpaired spins, though true metals can get that warning too. None was searched for. In r²SCAN its ρλ differs 2-fold between directions, so a polycrystal's Hall coefficient can lie far from this mean.", "r²SCAN": 2.35, "PBEsol": 2.94, "LAK": 2.43, "HSE06": 2.07, "r²SCAN with spin–orbit coupling": 2.34}, {"member": "YCuIn (P-62m)", "note": "In HSE06 the program warned of a possible lower state, with a gap or unpaired spins, though true metals can get that warning too. None was searched for. In r²SCAN its ρλ differs 3.8-fold between directions, so a polycrystal's Hall coefficient can lie far from this mean.", "r²SCAN": 6.9, "PBEsol": 6.24, "LAK": 7.44, "HSE06": 6.44, "r²SCAN with spin–orbit coupling": 6.98}, {"member": "YRhIn (P-62m)", "note": "In r²SCAN its ρλ differs 2-fold between directions, so a polycrystal's Hall coefficient can lie far from this mean.", "r²SCAN": -1.84, "PBEsol": -1.98, "LAK": -1.6, "HSE06": -1.73, "r²SCAN with spin–orbit coupling": -1.63}, {"member": "YPdIn (P-62m)", "note": "In HSE06 the program warned of a possible lower state, with a gap or unpaired spins, though true metals can get that warning too. None was searched for. At 0 K, finer settings move r²SCAN's Hall tensor for equal paths by over 5% of its largest component. In r²SCAN its ρλ differs 2.4-fold between directions, so a polycrystal's Hall coefficient can lie far from this mean.", "r²SCAN": 2.59, "PBEsol": 3.0, "LAK": 2.79, "HSE06": 2.83, "r²SCAN with spin–orbit coupling": 2.66}, {"member": "YPtIn (P-62m)", "note": "In HSE06 the program warned of a possible lower state, with a gap or unpaired spins, though true metals can get that warning too. None was searched for. In r²SCAN its ρλ differs 2.2-fold between directions, so a polycrystal's Hall coefficient can lie far from this mean.", "r²SCAN": 4.8, "PBEsol": 5.39, "LAK": 4.71, "HSE06": 4.52, "r²SCAN with spin–orbit coupling": 4.91}, {"member": "YAuIn (P-62m)", "note": "In HSE06 the program warned of a possible lower state, with a gap or unpaired spins, though true metals can get that warning too. None was searched for. In r²SCAN its ρλ differs 6.2-fold between directions, so a polycrystal's Hall coefficient can lie far from this mean.", "r²SCAN": 17.7, "PBEsol": 16.4, "LAK": 18.5, "HSE06": 17.8, "r²SCAN with spin–orbit coupling": 19.8}], "agreement": {"margin": 0.05, "all methods": {"on_each_member's_sign": {"agree": 6, "disagree": 0}, "on_each_pair's_order": {"agree": 15, "disagree": 0}}, "PBEsol against r²SCAN": {"on_each_member's_sign": {"agree": 6, "disagree": 0}, "on_each_pair's_order": {"agree": 15, "disagree": 0}, "mean_difference": -0.085, "mean_absolute_difference_as_percent_of_the_mean_size": 10.2, "mean_absolute_difference_in_changes_between_members_as_percent_of_their_mean_size": 12.1}, "LAK against r²SCAN": {"on_each_member's_sign": {"agree": 6, "disagree": 0}, "on_each_pair's_order": {"agree": 15, "disagree": 0}, "mean_difference": 0.295, "mean_absolute_difference_as_percent_of_the_mean_size": 5.4, "mean_absolute_difference_in_changes_between_members_as_percent_of_their_mean_size": 5.2}, "HSE06 against r²SCAN": {"on_each_member's_sign": {"agree": 6, "disagree": 0}, "on_each_pair's_order": {"agree": 15, "disagree": 0}, "mean_difference": -0.095, "mean_absolute_difference_as_percent_of_the_mean_size": 4.1, "mean_absolute_difference_in_changes_between_members_as_percent_of_their_mean_size": 4.4}, "r²SCAN with spin–orbit coupling against r²SCAN": {"on_each_member's_sign": {"agree": 6, "disagree": 0}, "on_each_pair's_order": {"agree": 15, "disagree": 0}, "mean_difference": 0.427, "mean_absolute_difference_as_percent_of_the_mean_size": 7.1, "mean_absolute_difference_in_changes_between_members_as_percent_of_their_mean_size": 9.7}}}, {"quantity": "the mean weak-field Hall coefficient at 295 K, for equal relaxation times, in 1e-10 m³/C", "methods_and_checks": ["Plane-wave PAW DFT, on perfect crystals at zero pressure, some of which may really be disordered, or stable only at another pressure or temperature. The main method is r²SCAN. Every method takes the main one's 0 K lattice. The transport is semiclassical, and the scattering isn't calculated: all states are assumed to have equal times. The mean is a third of the Hall tensor's trace, and is negative for electrons. Our Hall coefficients missed their lab check, which was fixed beforehand for equal paths. In 15 nonmagnetic compounds at room temperature, two of them silicides and none an aluminide, the main method's differed from the measured ones by a median 59%, with one sign wrong, and 5 of 14 elements' signs were wrong too. For equal times the compounds' differed by 57%, with no sign wrong. With the phonons' own scattering they differed by 39%, with no sign wrong, in the 14 that gave a value. Most of the measurements are of films or were read off figures, and three doubtful ones were left out. Other studies of three of our worst misses, which we looked for only afterwards, differ from those used by up to tenfold and lie nearer to ours, so these figures may overstate our errors up to twofold."], "members": [{"member": "YNiIn (P-62m)", "note": "In HSE06 the program warned of a possible lower state, with a gap or unpaired spins, though true metals can get that warning too. None was searched for. In r²SCAN its ρλ differs 2-fold between directions, so a polycrystal's Hall coefficient can lie far from this mean.", "r²SCAN": 4.5, "PBEsol": 5.02, "LAK": 4.36, "HSE06": 4.57, "r²SCAN with spin–orbit coupling": 4.57}, {"member": "YCuIn (P-62m)", "note": "In HSE06 the program warned of a possible lower state, with a gap or unpaired spins, though true metals can get that warning too. None was searched for. In r²SCAN its ρλ differs 3.8-fold between directions, so a polycrystal's Hall coefficient can lie far from this mean.", "r²SCAN": 8.87, "PBEsol": 8.31, "LAK": 9.24, "HSE06": 7.73, "r²SCAN with spin–orbit coupling": 8.79}, {"member": "YRhIn (P-62m)", "note": "In r²SCAN its ρλ differs 2-fold between directions, so a polycrystal's Hall coefficient can lie far from this mean.", "r²SCAN": -3.44, "PBEsol": -3.44, "LAK": -3.65, "HSE06": -3.2, "r²SCAN with spin–orbit coupling": -3.46}, {"member": "YPdIn (P-62m)", "note": "In HSE06 the program warned of a possible lower state, with a gap or unpaired spins, though true metals can get that warning too. None was searched for. At 0 K, finer settings move r²SCAN's Hall tensor for equal paths by over 5% of its largest component. In r²SCAN its ρλ differs 2.4-fold between directions, so a polycrystal's Hall coefficient can lie far from this mean.", "r²SCAN": 5.59, "PBEsol": 6.41, "LAK": 6.06, "HSE06": 5.92, "r²SCAN with spin–orbit coupling": 6.37}, {"member": "YPtIn (P-62m)", "note": "In HSE06 the program warned of a possible lower state, with a gap or unpaired spins, though true metals can get that warning too. None was searched for. In r²SCAN its ρλ differs 2.2-fold between directions, so a polycrystal's Hall coefficient can lie far from this mean.", "r²SCAN": 6.6, "PBEsol": 7.35, "LAK": 6.39, "HSE06": 6.5, "r²SCAN with spin–orbit coupling": 7.5}, {"member": "YAuIn (P-62m)", "note": "In HSE06 the program warned of a possible lower state, with a gap or unpaired spins, though true metals can get that warning too. None was searched for. In r²SCAN its ρλ differs 6.2-fold between directions, so a polycrystal's Hall coefficient can lie far from this mean.", "r²SCAN": 28.1, "PBEsol": 26.2, "LAK": 29.1, "HSE06": 26.3, "r²SCAN with spin–orbit coupling": 17.2}], "agreement": {"margin": 0.05, "all methods": {"on_each_member's_sign": {"agree": 6, "disagree": 0}, "on_each_pair's_order": {"agree": 15, "disagree": 0}}, "PBEsol against r²SCAN": {"on_each_member's_sign": {"agree": 6, "disagree": 0}, "on_each_pair's_order": {"agree": 15, "disagree": 0}, "mean_difference": -0.0617, "mean_absolute_difference_as_percent_of_the_mean_size": 8.0, "mean_absolute_difference_in_changes_between_members_as_percent_of_their_mean_size": 10.5}, "LAK against r²SCAN": {"on_each_member's_sign": {"agree": 6, "disagree": 0}, "on_each_pair's_order": {"agree": 15, "disagree": 0}, "mean_difference": 0.213, "mean_absolute_difference_as_percent_of_the_mean_size": 4.2, "mean_absolute_difference_in_changes_between_members_as_percent_of_their_mean_size": 5.0}, "HSE06 against r²SCAN": {"on_each_member's_sign": {"agree": 6, "disagree": 0}, "on_each_pair's_order": {"agree": 15, "disagree": 0}, "mean_difference": -0.4, "mean_absolute_difference_as_percent_of_the_mean_size": 6.4, "mean_absolute_difference_in_changes_between_members_as_percent_of_their_mean_size": 8.7}, "r²SCAN with spin–orbit coupling against r²SCAN": {"on_each_member's_sign": {"agree": 6, "disagree": 0}, "on_each_pair's_order": {"agree": 15, "disagree": 0}, "mean_difference": -1.54, "mean_absolute_difference_as_percent_of_the_mean_size": 22.3, "mean_absolute_difference_in_changes_between_members_as_percent_of_their_mean_size": 35.9}}}, {"quantity": "the transverse magnetoresistance at 295 K, in 10 T and for a path of 10 nm, in %", "methods_and_checks": ["Plane-wave PAW DFT, on perfect crystals at zero pressure, some of which may really be disordered, or stable only at another pressure or temperature. The main method is r²SCAN. Every method takes the main one's 0 K lattice. The transport is semiclassical, and the scattering isn't calculated: all states are assumed to have equal paths. It's a mean over three axes at right angles, and has no lab check."], "members": [{"member": "YNiIn (P-62m)", "note": "In HSE06 the program warned of a possible lower state, with a gap or unpaired spins, though true metals can get that warning too. None was searched for.", "r²SCAN": 2.4, "PBEsol": 2.4, "LAK": 2.4, "HSE06": 2.8, "r²SCAN with spin–orbit coupling": 2.2}, {"member": "YCuIn (P-62m)", "note": "In HSE06 the program warned of a possible lower state, with a gap or unpaired spins, though true metals can get that warning too. None was searched for.", "r²SCAN": 1.2, "PBEsol": 1.1, "LAK": 1.3, "HSE06": 1.3, "r²SCAN with spin–orbit coupling": 1.0}, {"member": "YRhIn (P-62m)", "r²SCAN": 3.3, "PBEsol": 3.3, "LAK": 3.3, "HSE06": 3.2, "r²SCAN with spin–orbit coupling": 3.1}, {"member": "YPdIn (P-62m)", "note": "In HSE06 the program warned of a possible lower state, with a gap or unpaired spins, though true metals can get that warning too. None was searched for.", "r²SCAN": 3.3, "PBEsol": 3.3, "LAK": 2.9, "HSE06": 3.0, "r²SCAN with spin–orbit coupling": 3.0}, {"member": "YPtIn (P-62m)", "note": "In HSE06 the program warned of a possible lower state, with a gap or unpaired spins, though true metals can get that warning too. None was searched for.", "r²SCAN": 2.3, "PBEsol": 2.4, "LAK": 2.3, "HSE06": 2.5, "r²SCAN with spin–orbit coupling": 2.3}, {"member": "YAuIn (P-62m)", "note": "In HSE06 the program warned of a possible lower state, with a gap or unpaired spins, though true metals can get that warning too. None was searched for.", "r²SCAN": 1.1, "PBEsol": 1.1, "LAK": 1.2, "HSE06": 1.2, "r²SCAN with spin–orbit coupling": 1.1}], "agreement": {"margin": 0.01, "all methods": {"on_each_member's_sign": {"agree": 6, "disagree": 0}, "on_each_pair's_order": {"agree": 12, "disagree": 2, "too_close_to_tell": 1}}, "PBEsol against r²SCAN": {"on_each_member's_sign": {"agree": 6, "disagree": 0}, "on_each_pair's_order": {"agree": 12, "disagree": 0, "too_close_to_tell": 3}, "mean_difference": 0.0, "mean_absolute_difference_as_percent_of_the_mean_size": 1.5, "mean_absolute_difference_in_changes_between_members_as_percent_of_their_mean_size": 5.7}, "LAK against r²SCAN": {"on_each_member's_sign": {"agree": 6, "disagree": 0}, "on_each_pair's_order": {"agree": 14, "disagree": 0, "too_close_to_tell": 1}, "mean_difference": -0.0333, "mean_absolute_difference_as_percent_of_the_mean_size": 4.4, "mean_absolute_difference_in_changes_between_members_as_percent_of_their_mean_size": 16.1}, "HSE06 against r²SCAN": {"on_each_member's_sign": {"agree": 6, "disagree": 0}, "on_each_pair's_order": {"agree": 14, "disagree": 0, "too_close_to_tell": 1}, "mean_difference": 0.0667, "mean_absolute_difference_as_percent_of_the_mean_size": 8.8, "mean_absolute_difference_in_changes_between_members_as_percent_of_their_mean_size": 25.3}, "r²SCAN with spin–orbit coupling against r²SCAN": {"on_each_member's_sign": {"agree": 6, "disagree": 0}, "on_each_pair's_order": {"agree": 12, "disagree": 2, "too_close_to_tell": 1}, "mean_difference": -0.15, "mean_absolute_difference_as_percent_of_the_mean_size": 6.6, "mean_absolute_difference_in_changes_between_members_as_percent_of_their_mean_size": 12.1}}}]}